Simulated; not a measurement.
{"formula": "Rb3GdF6", "space_group": "C2", "property": "band gap", "method": {"name": "HSE06, without phonons or spin–orbit coupling", "program": "dft", "known_error": "In our tests on 19 halides to which it gave over 6 eV, HSE06 was 2 eV narrower than the measured gap on average."}, "notes": ["The least direct gap is taken within one spin.", "HSE06 with spin–orbit coupling isn't set up here for magnets.", "Coordinates of k are in the reciprocal axes of the conventional cell.", "The remaining notes are on the crystal's structure and ground state.", "r²SCAN can choose the wrong magnetic order, or give one to a crystal that really has none."], "caution": "The crystal's structure or ground state is in some doubt; see the notes after the results.", "values": {"band_gap_eV": 7.89, "gap_type": "indirect, but nearly direct", "valence_top_at": "zone-boundary point k = (0.5, 0.5, −0.5)", "conduction_bottom_at": "Γ", "least_direct_gap_eV": 7.9, "least_direct_gap_at": "Γ", "band_gap_with_spin_orbit_eV": null}, "structure": {"cell": {"a": 11.445, "b": 6.678, "c": 6.781, "beta": 124.28}, "sites": [["Rb", "2a", 0, 0, 0], ["Rb", "4c", 0.2465, 0.9857, 0.7262], ["Gd", "2b", 0, 0.5034, 0.5], ["F", "4c", 0.0681, 0.2651, 0.3577], ["F", "4c", 0.0712, 0.7259, 0.3454], ["F", "4c", 0.2149, 0.5374, 0.8331]], "relaxed_in": "r²SCAN", "starting_structure": "a calculated one from the Alexandria database"}, "ground_state": {"method": "r²SCAN", "program": "dft", "energy_above_hull_meV_per_atom": 30, "band_gap_eV": 6.07, "magnetic_order": "ferromagnetic", "kind_of_order_is_decided_in_this_method": false}, "notes_on_the_results": {"notes": ["Both edges belong to the majority spin.", "The remaining notes are on the crystal's structure and ground state.", "Another structure of this formula, one built by analogy in space group P2_1/c, lies 8 meV per atom below the crystal.", "The magnetic order is undecided, since the lowest states are too close to rank with confidence.", "The gap depends on the order: in r²SCAN and on the same k-points, another state, with opposed spins and no net moment, has a gap that is 0.05 eV wider."]}, "run_times": {"this_property": ["HSE06 single point with band energies (10 atoms, 3×3×3 k-mesh, bands at 6 k-points, spin-polarised): 42 s on 16 vCPUs (Intel Xeon)."]}}